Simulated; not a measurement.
{"formula": "NbIr2Pt", "space_group": "P4/mmm", "property": "plasma frequency and Fermi velocity", "method": {"name": "r²SCAN", "program": "The DFT code and BoltzTraP2 26.3.1", "known_error": "In our tests on 28 metals, its plasma frequencies missed the measured ones by 13% in the median and were mostly too high, most of all in the magnets Fe and FeSn, at 1.7 and 2.6 times the measured."}, "notes": ["BoltzTraP2 interpolated the bands from 308 irreducible k-points. The sums over the Fermi surface are at 300 K, without spin–orbit coupling. The plasma frequency is Drude's, unscreened. All electrons are taken to have one mean free path λ, which isn't calculated. Correlations that make electrons heavier are left out."], "values": {"plasma_frequency_eV": 4.99, "rms_fermi_velocity_1e5_m_per_s": 4.87, "resistivity_times_mean_free_path_1e-16_ohm_m2": 10.7, "lowest_plasma_frequency_eV": 4.84, "highest_plasma_frequency_eV": 5.06, "resistivity_times_mean_free_path_along_best_axis_1e-16_ohm_m2": 10.3, "resistivity_times_mean_free_path_along_worst_axis_1e-16_ohm_m2": 11.3}, "structure": {"cell": {"a": 3.957, "c": 3.85}, "sites": [["Nb", "1a", 0, 0, 0], ["Ir", "2e", 0, 0.5, 0.5], ["Pt", "1c", 0.5, 0.5, 0]], "relaxed_in": "r²SCAN", "starting_structure": "a calculated one from the Alexandria database"}, "ground_state": {"method": "r²SCAN", "program": "dft", "energy_above_hull_meV_per_atom": 69, "magnetic_order": "none"}, "notes_on_the_results": {"notes": ["The plasma frequency is 5.06 eV in the ab plane and 4.84 along c, with a root mean square of 4.99. On their own k-mesh, these sums have 0.61 states per eV and atom at the Fermi level.", "The resistivity times λ is 10.3 × 10⁻¹⁶ Ω m² in the ab plane and 11.3 along c, with a harmonic mean of 10.7."]}, "run_times": {"this_property": ["r²SCAN single point with band energies, 3 runs (4 atoms, 686 k-points): from 6 s (bands at 128 k-points) to 20 s (bands at 320 k-points) on 4 vCPUs, summing to 34 s.", "BoltzTraP2, band interpolation and Boltzmann transport, 2 runs (4 atoms, 8 bands): 12 s (128 irreducible k-points) and 15 s (308 irreducible k-points) on 4 vCPUs (Intel Xeon).", "Together these used 4.1 vCPU-minutes."]}}